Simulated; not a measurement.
{"formula": "NbVO4", "space_group": "P2/c", "property": "phonon spectrum", "method": {"name": "harmonic phonons by finite displacements in r²SCAN+U", "program": "The DFT code for the forces and phonopy 4.13 for the interpolation, with our own scripts for the force constants and sums", "known_error": "In our tests of r²SCAN on magnetic insulators, mostly with a U, the highest optical frequency at Γ, without any longitudinal shift, was typically 1% from the measured one and at worst 35% (17 crystals), and the entropy, which lacks the spins' part, up to 22% too low (4)."}, "notes": ["The force constants are from frozen waves at 8 distinct wavevectors, on a superlattice that is at least 9 Å across.", "The LO–TO splitting is from Born charges and ε∞ found by perturbation theory with PBEsol+U, on the crystal as relaxed in PBEsol+U, with a U of 2.4 eV on V, so the longitudinal modes and the highest frequency are less sure than the rest.", "The optical frequencies at Γ are without the shift of the longitudinal modes.", "On a superlattice under 10 Å across the displacements may be off by 5% or more, since it has few of the long waves on which they rest.", "The sums over the modes are given whether or not the crystal survives to each temperature, and leave out anharmonicity, thermal expansion and the spins' part.", "An instability between the calculated wavevectors could be missed, as could a weak one to a uniform strain.", "The Debye temperature is that of a Debye spectrum with the same mean frequency, and can lie far from the usual one, which rests on the sound waves.", "The dispersion's lines are in the reciprocal axes of the conventional cell, and run from Γ up to the wave that doubles the primitive cell. A point with * is interpolated, which is least sure for the lowest branches, and can make a real mode imaginary. At ζ = 0 the longitudinal modes have their shift for that direction. On a superlattice under 10 Å across, a low mode with * can be off by half or more, as one was in our test of HfVGe.", "Wavevectors q are in the reciprocal axes of the conventional cell.", "The remaining notes are on the crystal's structure and ground state.", "In our tests on oxides, the gap in r²SCAN with a U missed measured ones by 0.5 eV on average, and was about as often too wide as too narrow.", "r²SCAN+U can choose the wrong magnetic order, or give one to a crystal that really has none."], "structure": {"cell": {"a": 4.655, "b": 5.588, "c": 5.044, "beta": 91.82}, "sites": [["Nb", "2e", 0, 0.1814, 0.25], ["V", "2f", 0.5, 0.6566, 0.25], ["O", "4g", 0.2245, 0.1164, 0.5816], ["O", "4g", 0.2696, 0.3831, 0.0891]], "relaxed_in": "r²SCAN+U (U = 1 eV on V)", "starting_structure": "a calculated one from the Open Quantum Materials Database"}, "values": {"has_imaginary_modes": false, "highest_frequency_cm-1": 819, "optical_frequencies_at_gamma_cm-1": [144, 166, 180, 207, 228, 228, 250, 257, 270, 296, 305, 311, 313, 314, 356, 373, 380, 395, 403, 425, 428, 429, 466, 487, 488, 521, 578, 581, 598, 610, 637, 750, 805], "highest_longitudinal_frequency_at_gamma_cm-1": 806, "frequencies_at_zone_boundary_cm-1": {"q = (0, 1/2, 0)": [68, 94, 134, 134, 188, 215, 225, 231, 238, 255, 261, 270, 286, 318, 323, 338, 338, 349, 376, 390, 399, 405, 425, 425, 438, 460, 495, 507, 521, 576, 591, 636, 651, 671, 802, 819], "q = (1/2, 0, 0)": [98, 124, 144, 152, 199, 204, 225, 235, 245, 255, 263, 270, 272, 274, 298, 318, 326, 349, 362, 387, 388, 424, 428, 451, 451, 464, 478, 497, 529, 539, 566, 608, 653, 763, 788, 815], "q = (1/2, 0, 1/2)": [103, 103, 152, 152, 191, 191, 213, 213, 266, 266, 274, 274, 287, 287, 317, 317, 334, 334, 356, 356, 419, 419, 435, 435, 455, 455, 486, 486, 518, 518, 578, 578, 722, 722, 785, 785], "q = (1/2, 1/2, 0)": [105, 106, 150, 155, 175, 183, 224, 236, 240, 254, 264, 269, 278, 289, 322, 324, 350, 350, 355, 394, 409, 412, 423, 434, 446, 447, 464, 506, 548, 573, 590, 614, 621, 728, 789, 798], "q = (0, 0, 1/2)": [108, 108, 145, 145, 171, 171, 223, 223, 242, 242, 260, 260, 296, 296, 330, 330, 346, 346, 382, 382, 390, 390, 426, 426, 456, 456, 510, 510, 558, 558, 582, 582, 715, 715, 776, 776], "q = (0, 1/2, 1/2)": [117, 117, 181, 181, 201, 201, 225, 225, 245, 245, 274, 274, 296, 296, 319, 319, 358, 358, 366, 366, 398, 398, 424, 424, 474, 474, 493, 493, 521, 521, 594, 594, 706, 706, 792, 792], "q = (1/2, 1/2, 1/2)": [121, 121, 149, 149, 165, 165, 192, 192, 252, 252, 283, 283, 304, 304, 320, 320, 361, 361, 398, 398, 402, 402, 422, 422, 458, 458, 475, 475, 514, 514, 595, 595, 712, 712, 774, 774]}, "dispersion_cm-1": {"(ζ, 0, 0)": {"ζ = 0": [0, 0, 0, 144, 166, 180, 210, 229, 233, 257, 258, 270, 296, 311, 313, 314, 343, 356, 373, 387, 395, 403, 425, 428, 466, 487, 487, 501, 521, 578, 598, 610, 637, 750, 775, 805], "ζ = 1/4*": [70, 83, 131, 145, 148, 195, 220, 233, 244, 249, 256, 276, 286, 291, 305, 330, 332, 357, 364, 367, 399, 424, 425, 427, 473, 475, 493, 494, 511, 554, 586, 618, 641, 758, 782, 809], "ζ = 1/2": [98, 124, 144, 152, 199, 204, 225, 235, 245, 255, 263, 270, 272, 274, 298, 318, 326, 349, 362, 387, 388, 424, 428, 451, 451, 464, 478, 497, 529, 539, 566, 608, 653, 763, 788, 815]}, "(0, ζ, 0)": {"ζ = 0": [0, 0, 0, 144, 166, 180, 207, 228, 229, 250, 257, 284, 296, 305, 311, 313, 354, 373, 380, 380, 395, 403, 425, 429, 466, 482, 487, 488, 578, 581, 584, 598, 637, 671, 805, 806], "ζ = 1/4*": [45, 60, 112, 141, 156, 190, 221, 224, 247, 261, 267, 279, 283, 301, 315, 320, 346, 367, 378, 387, 394, 405, 425, 427, 453, 476, 487, 495, 548, 578, 586, 632, 637, 671, 803, 813], "ζ = 1/2": [68, 94, 134, 134, 188, 215, 225, 231, 238, 255, 261, 270, 286, 318, 323, 338, 338, 349, 376, 390, 399, 405, 425, 425, 438, 460, 495, 507, 521, 576, 591, 636, 651, 671, 802, 819]}, "(0, 0, ζ)": {"ζ = 0": [0, 0, 0, 144, 166, 180, 223, 229, 240, 251, 257, 270, 296, 311, 313, 314, 355, 356, 373, 395, 403, 407, 425, 428, 466, 470, 487, 521, 537, 578, 598, 610, 637, 724, 750, 805], "ζ = 1/4*": [62, 72, 125, 162, 164, 178, 216, 218, 227, 234, 246, 293, 299, 300, 327, 328, 350, 351, 367, 390, 397, 405, 418, 428, 462, 471, 501, 503, 541, 577, 588, 593, 677, 725, 759, 796], "ζ = 1/2": [108, 108, 145, 145, 171, 171, 223, 223, 242, 242, 260, 260, 296, 296, 330, 330, 346, 346, 382, 382, 390, 390, 426, 426, 456, 456, 510, 510, 558, 558, 582, 582, 715, 715, 776, 776]}}, "density_of_states": {"bin_width_cm-1": 50, "percent_of_modes": [0, 2, 7, 7, 10, 11, 11, 9, 11, 9, 6, 5, 2, 2, 2, 5, 1]}, "mean_frequency_cm-1": 384, "mean_frequency_by_element_cm-1": {"Nb": 242, "V": 281, "O": 445}, "debye_temperature_of_the_mean_frequency_K": 737, "widest_gap_cm-1": 0, "zero_point_energy_meV_per_atom": 71.4, "vibrational_free_energy_meV_per_atom": {"50 K": 71, "100 K": 70, "200 K": 64, "298 K": 50, "600 K": -26, "1000 K": -183}, "vibrational_entropy_J_per_K_mol_atoms": {"50 K": 0.6, "100 K": 3.0, "200 K": 9.9, "298 K": 16.5, "600 K": 31.3, "1000 K": 43.4}, "isochoric_heat_capacity_J_per_K_mol_atoms": {"50 K": 1.6, "100 K": 6.1, "200 K": 14.2, "298 K": 18.6, "600 K": 23.0, "1000 K": 24.2}, "isochoric_specific_heat_at_298_K_J_per_g_K": 0.536, "mean_on_site_force_constant_N_per_m": {"Nb": 453, "V": 272, "O": 215}, "rms_displacement_along_one_axis_at_298_K_Å": {"Nb": 0.06, "V": 0.061, "O": 0.073}, "rms_displacement_along_one_axis_at_0_K_Å": {"Nb": 0.032, "V": 0.038, "O": 0.054}, "rms_displacement_by_axis_at_298_K_Å": {"Nb": {"a": 0.063, "b": 0.059, "c": 0.057}, "V": {"a": 0.061, "b": 0.064, "c": 0.059}, "O": {"a": 0.074, "b": 0.073, "c": 0.071}}}, "ground_state": {"method": "r²SCAN+U", "program": "dft", "energy_above_hull_meV_per_atom": 0, "magnetic_order": "antiferromagnetic"}, "notes_on_the_results": {"notes": ["The zone's boundary is listed only where a wave doubles the cell. The softest mode there has 65% of its kinetic energy on Nb, 21% on V and 13% on O, and moves the atoms mostly along a. Nb moves furthest.", "The spectrum has no gap wider than 6 cm⁻¹.", "The forces are those of its calculated antiferromagnetic order at 0 K."]}, "run_times": {"this_property": ["r²SCAN+U single point, 85 runs (spin-polarised): from 21 s (24 atoms, 96 k-points) to 2.3 min (48 atoms, 48 k-points) on 16 vCPUs (AMD EPYC), summing to 2.0 h.", "PBEsol+U single point, 4 runs (24 atoms, spin-polarised): from 10 s (24 k-points, light settings) to 17 s (36 k-points) on 4 vCPUs (AMD EPYC), summing to 58 s.", "PBEsol+U single point (24 atoms, 150 k-points, spin-polarised): 19 s on 16 vCPUs (AMD EPYC).", "PBEsol+U search for the lowest filling of the orbitals, 2 runs (24 atoms, 12 k-points, spin-polarised, light settings): 7 to 51 s each on 4 vCPUs (AMD EPYC).", "PBEsol+U relaxation (24 atoms, 36 k-points, spin-polarised, 6 steps): 14 s on 16 vCPUs (AMD EPYC).", "PBEsol+U single point with band energies, 3 runs (24 atoms, 150 k-points, spin-polarised): from 17 s (bands at 22 k-points) to 26 s (bands at 90 k-points) on 16 vCPUs (AMD EPYC), summing to 63 s.", "PBEsol+U DFPT permittivity and Born charges with their ground state (24 atoms, 90 k-points, further k-points of its own for the field's response, spin-polarised): 2.5 min on 16 vCPUs (AMD EPYC).", "phonopy, phonon spectrum and thermal properties from given force constants (12 atoms): 8 s on 4 vCPUs (Intel Xeon).", "phonopy, phonon density of states from given force constants (12 atoms): 4 s on 4 vCPUs (Intel Xeon).", "phonopy, phonon dispersion from given force constants (12 atoms): 1 s on 4 vCPUs (Intel Xeon).", "Together these used 33 vCPU-hours."]}}